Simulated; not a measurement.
{"subject": "A step of wet etching: the Si–Si bond of SiH(SiH₃)(OH)–SiH₃, attacked in water by peracetic acid, as an oxidant, with 3 further water molecules", "context": "The cluster is a free molecule that stands for one site of silicon, with no lattice to hold it. The etchant is met in mixtures of HF, H₂O₂ and acetic acid. Clusters and etchants are crossed systematically, so this needn't be a workable etch, and one step's rate isn't a film's etch rate.", "cluster_smiles": "O[SiH:1]([SiH3])[SiH3:2]", "etchant_smiles": "[OH:3][O:4]C(C)=O", "numbered_atoms": "1 is the centre, 2 leaves it, and 3 or an atom like it attacks, and parts from 4. Protons on N, O, S and halogens are free to move, so the names are of the starting forms.", "total_charge": 0, "method": {"search": "A learned potential (OrbMol-v2), with a correction for the solvent that we fitted to DFT, searched at random for the complexes, intermediates and saddles, with protons passing directly or by way of the other molecules. It kept only paths on which the named etchant breaks the named bond, though a water may bind the centre too, and which leave the cluster's other bonds whole. So an attack by another of the molecules, on another bond or on a capping group may be faster. Most of that search ran on a quicker network that we taught to copy the potential, which then refined the lowest. All structures are closed shells, so no path by way of radicals, or of the solid's own electrons and holes, was searched.", "structures_and_vibrations": "B3LYP-D4 in PySCF, in a C-PCM continuum of water with SMD's radii (but at least 2 Å for metals), then converged the lowest candidates, followed each saddle downhill to both its ends by relaxations in short steps, and gave the vibrations, by differences of its forces. Its basis is def2-SVP on H to F, and def2-TZVP on heavier atoms without the main groups' f functions, with diffuse functions on N, chalcogens and halogens. Every structure, vibration and energy here is from DFT or beyond. ", "energies": "Final energies are single points by PySCF, in the def2-TZVPD basis with density fitting, in SMD's continuum of water at 25 °C, with SMD18's radii for Br and I and at least 2 Å for each metal. Elements past Kr have def2's scalar-relativistic core potentials, and there is no other relativity, no spin–orbit coupling and no counterpoise correction. The second continuum is C-PCM, with 1.2 times the van der Waals radii (1.32 Å for H, and at least 2.4 Å for metals) and no surface tensions. The values in a vacuum are on the same structures. There most ions with two or more negative charges don't bind their last electrons, which only the basis holds in. CCSD(T) is a composite estimate of its basis limit in a vacuum, with ωB97M-V's solvation energy added: Hartree–Fock in quadruple zeta, MP2's correlation extrapolated from triple and quadruple zeta (both by PySCF), and Psi4's DLPNO-CCSD(T) less its local MP2 in triple zeta, with its normal cut-offs, but for a tight one on pairs and looser ones on triples. The bases are jun-cc-pV(n+d)Z for H, B to F and Al to Cl, cc-pwCVnZ for the d block, and aug-cc-pwCVnZ less its highest diffuse shell for the heavier p block, with core potentials from Cu on. The d block's outer cores and the heavier p block's d shells are correlated, and other cores are frozen. On 14 small reactions of ours, the local approximation was 0.014 eV (0.6% of their mean size) from canonical CCSD(T) on average, and at most 0.04 eV (3%), and bound every complex a little too weakly.", "charges_and_bond_orders": "Charges, Wiberg's bond orders (both in intrinsic atomic orbitals) and frontier levels are ωB97M-V's in SMD. Atoms are numbered by their lines in that point's own structure, and angles are in degrees.", "free_energies": "A free energy adds to each method's energy the zero-point and thermal terms of a rigid rotor and harmonic oscillator, with Grimme's free-rotor entropy for soft modes, at 1 mol/L. Each state is the lowest arrangement that was found for it, with no symmetry number or entropy of conformers, so values are for one bond. Changes of conformer and of hydrogen bonds, the moves of protons away from an intermediate's centre or within the reactants' and products' complexes, and a metal's uptake of water are all taken to be fast.", "barriers_and_rates": "The barrier is the largest rise in free energy along the path, from the separate reactants, their complex, or any intermediate that is reached before that rise's top. B3LYP-D4, with estimated thermal terms, judges which minima off the path are so reached. But where such a minimum seemed deep enough to raise the barrier, and its way in lay within about 30 kJ/mol of that top, ωB97M-V at 25 °C settles it for all methods. Every method's barrier is along the path that is lowest by ωB97M-V, which needn't be its own lowest. Rates are Eyring's, with no tunnelling or recrossing. The continuum is that of pure water at 25 °C at every temperature, which is a rough stand-in for a hot or concentrated bath, and its own entropy is counted in the energy. Bringing molecules together costs a gas's entropy here, so a barrier from the separate reactants probably grows too fast with temperature, by roughly 15 kJ/mol in 100 K, and these rates give no reliable activation energy."}, "known_errors": "These calculations missed their check against measurements, in every method. On 31 measured rates of molecules in water, ωB97M-V's barriers are 13 kJ/mol (17%) off on average, which is over a hundredfold in rate. It orders 49 of 53 clearly different pairs of molecules' rates rightly, but its differences are about as far off as the measured ones are large. Against 19 etch rates of Si, Ge and their compounds, each taken as one site's barrier, it's 27 kJ/mol (30%) off, and orders only 16 of 21 clear pairs rightly, so it doesn't predict selectivities. Its 22 activation energies are 30 kJ/mol (51%) too low on average. No molecule tested an oxidation, fluoride's attack on Si, or any bond of Si or Ge but Si–O, and nothing tested HfO₂, ZrO₂, a low-k film or any III–V compound but AlN. For Si–Si and Si–H bonds, ωB97M-V's barriers are 4 kJ/mol (5%) off on average against five etch rates of silicon, in baths with no oxidant. In our oxidations by peroxides, ωB97M-V is on average 14 kJ/mol (about 12% of the barrier) above CCSD(T) at 100 highest saddles whose O–O is over 1.7 Å, by up to 49, but on average level with it at 292 shorter ones. So a barrier with a long O–O is probably too high, and its choice between two mechanisms with unlike O–O lengths is unreliable. The products' complex is the lowest oxidised form that was found, which may lie further steps beyond the last saddle. In our own tests, three new searches in place of the one, with an earlier and less thorough way of following them up, moved 102 barriers by 4 kJ/mol (6%) on average, 13 of them by over 10, and by at most 26. Converging and vibrating the structures again in a triple-zeta basis on every atom moved 21 smaller cases' barriers by 1.2 kJ/mol (1.4%) on average, and by at most 4. The forces leave out the grid's response. Adding it, on a finer grid, moved 34 structures' free energies by 0.3 kJ/mol on average (0.4% of a typical barrier), and by at most 3.", "separate_reactants": {"about": "The zero of every level is the cluster alone at 1 mol/L, and the etchant together with its waters at 1 mol/L, each in the continuum.", "cluster": {"centre": "Si2", "centre's_charge": 0.7, "centre's_neighbours": [{"atoms": "Si2–Si4", "group": "SiH₃, which leaves", "length_ang": 2.355, "bond_order": 0.96, "charge": 0.35}, {"atoms": "Si2–O1", "group": "OH", "length_ang": 1.676, "bond_order": 0.74, "charge": -0.91, "hydrogen_bonds_accepted": 0, "angle_from_the_leaving_atom": 112}, {"atoms": "Si2–Si3", "group": "SiH₃", "length_ang": 2.355, "bond_order": 0.96, "charge": 0.35, "angle_from_the_leaving_atom": 110}, {"atoms": "Si2–H6", "group": "H", "length_ang": 1.486, "bond_order": 0.93, "charge": -0.14, "angle_from_the_leaving_atom": 109}], "highest_filled_eV": -9.28, "lowest_empty_eV": 0.769}, "etchant_with_its_waters": {"molecules": "C₂H₄O₃ + 3 H₂O", "highest_filled_eV": -11.032}}, "mechanism": "oxidation in several steps", "lowest_path_found": [{"point": "the reactants' complex", "molecules": "C₂H₄O₃ + Si₃H₈O + 3 H₂O", "free_energy_at_25_C_kJ_per_mol": {"ωB97M-V": 18.2, "PBE0-D3(BJ)": 16.5, "r²SCAN-D4": 17.1, "LC-ωPBE-D3(BJ)": 17.1, "ωB97M-V in C-PCM": 23.0}, "energy_without_thermal_terms_by_ωB97M-V_kJ_per_mol": -40.0, "centre": "Si2", "centre's_charge": 0.67, "centre's_neighbours": [{"atoms": "Si2–Si4", "group": "SiH₃, which leaves", "length_ang": 2.351, "bond_order": 0.98, "charge": 0.36}, {"atoms": "Si2–O1", "group": "OH", "length_ang": 1.666, "bond_order": 0.75, "charge": -0.89, "hydrogen_bonds_accepted": 1, "angle_from_the_leaving_atom": 108}, {"atoms": "Si2–Si3", "group": "SiH₃", "length_ang": 2.353, "bond_order": 0.97, "charge": 0.36, "angle_from_the_leaving_atom": 111}, {"atoms": "Si2–H14", "group": "H", "length_ang": 1.494, "bond_order": 0.9, "charge": -0.16, "angle_from_the_leaving_atom": 108}]}, {"point": "saddle 1", "what": "Between the two ends of its descents, Si2–O5 forms, H21 moves from O5 to O12 and H30 moves from O12 to O10.", "unstable_mode_per_cm": "512i", "that_mode_mostly_changes": ["O12–H30", "O10–H30"], "free_energy_at_25_C_kJ_per_mol": {"ωB97M-V": 70.4, "PBE0-D3(BJ)": 68.1, "r²SCAN-D4": 60.0, "LC-ωPBE-D3(BJ)": 68.6, "ωB97M-V in C-PCM": 83.2}, "energy_without_thermal_terms_by_ωB97M-V_kJ_per_mol": 13.4, "note": "By ωB97M-V, with the thermal terms, it lies under a neighbouring minimum, and so is no barrier from that side.", "centre": "Si2", "centre's_charge": 0.7, "centre's_neighbours": [{"atoms": "Si2–Si4", "group": "SiH₃, which leaves", "length_ang": 2.37, "bond_order": 0.94, "charge": 0.31}, {"atoms": "Si2–O1", "group": "OH", "length_ang": 1.781, "bond_order": 0.54, "charge": -0.91, "hydrogen_bonds_accepted": 1, "angle_from_the_leaving_atom": 98}, {"atoms": "Si2–Si3", "group": "SiH₃", "length_ang": 2.352, "bond_order": 0.95, "charge": 0.35, "angle_from_the_leaving_atom": 115}, {"atoms": "Si2–O5", "group": "O(O)", "length_ang": 2.041, "bond_order": 0.33, "charge": -0.51, "hydrogen_bonds_accepted": 1, "angle_from_the_leaving_atom": 89}, {"atoms": "Si2–H14", "group": "H", "length_ang": 1.487, "bond_order": 0.88, "charge": -0.16, "angle_from_the_leaving_atom": 124}], "other_changing_bonds": [{"atoms": "O5–H21", "length_ang": 1.568, "bond_order": 0.17}, {"atoms": "O10–H30", "length_ang": 1.179, "bond_order": 0.45}, {"atoms": "O12–H21", "length_ang": 1.022, "bond_order": 0.67}, {"atoms": "O12–H30", "length_ang": 1.243, "bond_order": 0.39}]}, {"point": "intermediate 1", "what": "an adduct", "molecules": "Si₃C₂H₁₁O₄⁻ + H₃O⁺ + 2 H₂O", "free_energy_at_25_C_kJ_per_mol": {"ωB97M-V": 71.0, "PBE0-D3(BJ)": 69.7, "r²SCAN-D4": 55.1, "LC-ωPBE-D3(BJ)": 78.9, "ωB97M-V in C-PCM": 77.5}, "energy_without_thermal_terms_by_ωB97M-V_kJ_per_mol": 5.5, "centre": "Si2", "centre's_charge": 0.79, "centre's_neighbours": [{"atoms": "Si2–Si4", "group": "SiH₃, which leaves", "length_ang": 2.37, "bond_order": 0.9, "charge": 0.32}, {"atoms": "Si2–O1", "group": "OH", "length_ang": 1.733, "bond_order": 0.62, "charge": -0.84, "hydrogen_bonds_accepted": 1, "angle_from_the_leaving_atom": 125}, {"atoms": "Si2–Si3", "group": "SiH₃", "length_ang": 2.354, "bond_order": 0.93, "charge": 0.32, "angle_from_the_leaving_atom": 117}, {"atoms": "Si2–O5", "group": "O(O)", "length_ang": 1.875, "bond_order": 0.4, "charge": -0.52, "hydrogen_bonds_accepted": 1, "angle_from_the_leaving_atom": 84}, {"atoms": "Si2–H14", "group": "H", "length_ang": 1.551, "bond_order": 0.76, "charge": -0.27, "angle_from_the_leaving_atom": 90}]}, {"point": "saddle 2", "what": "Between the two ends of its descents, Si4–O5 forms, Si2–Si4 breaks and O5–O6 breaks.", "unstable_mode_per_cm": "404i", "that_mode_mostly_changes": ["O5–O6", "Si4–O5"], "free_energy_at_25_C_kJ_per_mol": {"ωB97M-V": 84.4, "PBE0-D3(BJ)": 75.3, "r²SCAN-D4": 45.8, "LC-ωPBE-D3(BJ)": 101.9, "ωB97M-V in C-PCM": 91.1}, "energy_without_thermal_terms_by_ωB97M-V_kJ_per_mol": 22.7, "centre": "Si2", "centre's_charge": 0.84, "centre's_neighbours": [{"atoms": "Si2–Si4", "group": "SiH₃, which leaves", "length_ang": 2.421, "bond_order": 0.78, "charge": 0.33}, {"atoms": "Si2–O1", "group": "OH", "length_ang": 1.732, "bond_order": 0.62, "charge": -0.84, "hydrogen_bonds_accepted": 1, "angle_from_the_leaving_atom": 133}, {"atoms": "Si2–Si3", "group": "SiH₃", "length_ang": 2.351, "bond_order": 0.93, "charge": 0.31, "angle_from_the_leaving_atom": 112}, {"atoms": "Si2–O5", "group": "O(O)", "length_ang": 1.789, "bond_order": 0.49, "charge": -0.54, "hydrogen_bonds_accepted": 1, "angle_from_the_leaving_atom": 75}, {"atoms": "Si2–H14", "group": "H", "length_ang": 1.539, "bond_order": 0.77, "charge": -0.26, "angle_from_the_leaving_atom": 87}], "other_changing_bonds": [{"atoms": "Si4–O5", "length_ang": 2.621, "bond_order": 0.13}, {"atoms": "O5–O6", "length_ang": 1.582, "bond_order": 0.79}]}, {"point": "the products' complex", "molecules": "Si₃H₈O₂ + C₂H₄O₂ + 3 H₂O", "free_energy_at_25_C_kJ_per_mol": {"ωB97M-V": -514.0, "PBE0-D3(BJ)": -491.6, "r²SCAN-D4": -498.7, "LC-ωPBE-D3(BJ)": -505.9, "ωB97M-V in C-PCM": -514.8}, "energy_without_thermal_terms_by_ωB97M-V_kJ_per_mol": -575.5, "centre": "Si2", "centre's_charge": 1.2, "centre's_neighbours": [{"atoms": "Si2–Si4", "group": "SiH₃(O), which leaves", "length_ang": 3.123, "bond_order": 0, "charge": 1.02}, {"atoms": "Si2–O1", "group": "OH", "length_ang": 1.65, "bond_order": 0.77, "charge": -0.89, "hydrogen_bonds_accepted": 1}, {"atoms": "Si2–Si3", "group": "SiH₃", "length_ang": 2.347, "bond_order": 0.94, "charge": 0.34}, {"atoms": "Si2–O5", "group": "O(Si)", "length_ang": 1.661, "bond_order": 0.69, "charge": -1.01, "hydrogen_bonds_accepted": 1}, {"atoms": "Si2–H14", "group": "H", "length_ang": 1.481, "bond_order": 0.89, "charge": -0.17}], "imaginary_modes_counted_as_real_per_cm": ["6i"]}], "barrier": {"at_25_C_kJ_per_mol": {"ωB97M-V": 84.4, "PBE0-D3(BJ)": 75.3, "r²SCAN-D4": 60.0, "LC-ωPBE-D3(BJ)": 101.9, "ωB97M-V in C-PCM": 91.1}, "range_over_the_methods_kJ_per_mol": 41.9, "that_range_as_percent_of_ωB97M-V's_barrier": 50, "by_ωB97M-V_it_runs": "from the separate reactants to saddle 2", "its_parts_by_ωB97M-V_kJ_per_mol": {"energy_in_a_vacuum": 18.2, "the_continuum": 4.5, "zero_point_energy": 4.4, "thermal_enthalpy": -2.7, "minus_T_times_entropy": 60.0}, "the_same_rise_by_the_structures'_B3LYP-D4_kJ_per_mol": 74.9}, "rates": [{"celsius": 25, "barrier_by_ωB97M-V_kJ_per_mol": 84.4, "log10_of_the_rate_per_second_with_1_mol_per_L_of_etchant": {"ωB97M-V": -2.0, "PBE0-D3(BJ)": -0.4, "r²SCAN-D4": 2.3, "LC-ωPBE-D3(BJ)": -5.1, "ωB97M-V in C-PCM": -3.2}, "log10_of_the_dilute_rate_constant_from_the_separate_reactants_by_ωB97M-V_L_per_mol_s": -2.0}, {"celsius": 80, "barrier_by_ωB97M-V_kJ_per_mol": 95.7, "log10_of_the_rate_per_second_with_1_mol_per_L_of_etchant": {"ωB97M-V": -1.3, "PBE0-D3(BJ)": 0.1, "r²SCAN-D4": 2.3, "LC-ωPBE-D3(BJ)": -3.9, "ωB97M-V in C-PCM": -2.3}}], "net_reaction": {"about": "That bond's reaction with the neutral reagent, between separate molecules in the continuum with no explicit water, each at 1 mol/L but for water, which is pure. The path's own products may differ from these, as by taking up water. Against eight measured equilibria, ωB97M-V's net reactions are 28 kJ/mol (109%) too favourable for the four in which HF replaces a borate's OH, and 6 (47%) off on average for the rest.", "smiles": "CC(=O)OO + O[SiH]([SiH3])[SiH3] >> CC(=O)O + O[SiH]([SiH3])O[SiH3]", "free_energy_at_25_C_kJ_per_mol": {"ωB97M-V": -530.8, "PBE0-D3(BJ)": -501.0, "r²SCAN-D4": -508.2, "LC-ωPBE-D3(BJ)": -520.6, "CCSD(T)": -537.1, "ωB97M-V in C-PCM": -530.8}, "energy_without_thermal_terms_by_ωB97M-V_kJ_per_mol": -539.5}, "other_saddles_or_held_points": {"about": "These are the structures' own B3LYP-D4 energies, with no thermal terms, above the reactants' complex. None is on the paths above.", "list": [{"between": ["the products' complex", "a side reaction's product"], "is_a_saddle": true, "energy_kJ_per_mol": 55.5, "changing_bonds_ang": ["O–Si 1.96", "O–H 1.03", "Si–Si 2.44", "Si–O 2.65", "O–O 1.56", "O–H 1.52"]}, {"between": ["intermediate 1", "an adduct"], "is_a_saddle": true, "energy_kJ_per_mol": 55.8, "changing_bonds_ang": ["O–H 1.56", "O–H 1.16", "O–H 1.26", "O–H 1.02"]}, {"between": ["the reactants' complex", "the products' complex"], "is_a_saddle": true, "energy_kJ_per_mol": 68.1, "changing_bonds_ang": ["Si–Si 2.43", "Si–O 1.84", "Si–O 2.66", "O–O 1.58"]}]}, "starts_in_the_search": 7751, "series": ["Si(SiH₃)–SiH₃, with H or OH on the centre, in which what changes is the number of OH groups on the centre", "SiH(SiH₃)(OH)–SiH₃ with each etchant"], "structures_ang": {"the separate cluster": ["O -0.884 -1.201 -1.616", "Si -0.354 0.138 -0.758", "Si -1.498 0.364 1.288", "Si 1.972 0.069 -0.392", "H -0.777 -2.074 -1.207", "H -0.682 1.289 -1.640", "H -1.045 1.600 1.982", "H -2.969 0.446 1.080", "H -1.213 -0.800 2.169", "H 2.719 -0.046 -1.674", "H 2.406 1.311 0.303", "H 2.326 -1.096 0.463"], "the reactants' complex": ["O -0.525 1.081 0.154", "Si -1.741 0.526 1.147", "Si -0.897 -0.376 3.150", "Si -2.999 -1.066 -0.042", "O -0.240 -0.732 -3.357", "O -0.074 -1.389 -2.098", "C 1.083 -1.080 -1.474", "C 1.229 -1.855 -0.203", "O 1.884 -0.282 -1.922", "O 3.686 0.770 -0.077", "O -0.949 1.612 -2.461", "O 1.671 2.003 1.286", "H 0.307 1.462 0.565", "H -2.655 1.650 1.510", "H -0.163 0.648 3.941", "H 0.023 -1.512 2.884", "H -2.035 -0.874 3.970", "H -2.299 -2.374 -0.118", "H -4.290 -1.271 0.669", "H -3.292 -0.599 -1.422", "H -0.565 0.190 -3.074", "H 2.034 -2.593 -0.348", "H 0.303 -2.373 0.073", "H 1.533 -1.165 0.596", "H 4.306 1.365 -0.525", "H 3.149 0.369 -0.796", "H -1.896 1.801 -2.554", "H -0.804 1.481 -1.488", "H 2.451 1.621 0.807", "H 1.764 2.964 1.205"], "saddle 1": ["O 0.248 2.848 0.405", "Si 0.512 1.111 0.114", "Si 2.437 1.216 -1.233", "Si -1.496 0.676 -1.065", "O 0.777 -0.904 0.312", "O 0.510 -1.657 -0.884", "C 1.530 -2.445 -1.264", "C 1.206 -3.145 -2.553", "O 2.572 -2.549 -0.646", "O -2.449 0.262 2.640", "O -1.704 2.724 2.268", "O -0.964 -1.574 2.107", "H 0.056 3.397 -0.371", "H 0.678 0.894 1.575", "H 3.678 1.067 -0.418", "H 2.473 0.155 -2.277", "H 2.537 2.525 -1.940", "H -2.257 -0.498 -0.556", "H -2.412 1.851 -1.002", "H -1.237 0.430 -2.513", "H -0.270 -1.350 1.391", "H 1.503 -4.200 -2.471", "H 1.808 -2.679 -3.349", "H 0.143 -3.065 -2.811", "H -2.106 1.210 2.476", "H -3.257 0.157 2.110", "H -1.364 3.102 3.093", "H -0.985 2.870 1.592", "H -0.470 -1.826 2.904", "H -1.695 -0.602 2.365"], "intermediate 1": ["O 2.068 0.493 -0.250", "Si 1.259 0.765 1.258", "Si 1.156 -1.023 2.785", "Si 0.082 2.737 1.844", "O -0.340 0.314 0.390", "O -0.263 -0.991 -0.275", "C -1.424 -1.652 -0.331", "C -2.610 -1.113 0.395", "O -1.410 -2.677 -1.007", "O 1.133 0.257 -2.599", "O -1.055 1.473 -1.980", "O 0.565 -2.233 -2.994", "H 3.014 0.698 -0.215", "H 2.555 1.356 1.874", "H -0.112 -1.807 2.794", "H 2.261 -2.001 2.555", "H 1.352 -0.498 4.169", "H 0.382 3.016 3.280", "H -1.400 2.783 1.690", "H 0.627 3.892 1.069", "H 0.898 -0.725 -2.774", "H -3.439 -1.823 0.308", "H -2.356 -0.933 1.450", "H -2.895 -0.143 -0.041", "H 0.253 0.767 -2.496", "H 1.555 0.314 -1.655", "H -0.914 1.226 -1.032", "H -0.999 2.440 -2.009", "H 0.174 -2.410 -3.864", "H -0.117 -2.502 -2.338"], "saddle 2": ["O 2.112 -0.377 0.103", "Si 1.296 0.633 1.251", "Si 0.635 -0.467 3.220", "Si 0.451 2.899 1.148", "O -0.222 0.507 0.313", "O -0.595 -0.956 -0.158", "C -1.888 -1.133 -0.369", "C -2.858 -0.066 0.026", "O -2.208 -2.201 -0.897", "O -0.173 1.156 -2.396", "O -0.031 -2.938 -2.522", "O 1.459 -0.839 -2.319", "H 3.070 -0.420 0.244", "H 2.626 1.224 1.752", "H -0.749 -1.018 3.176", "H 1.542 -1.603 3.563", "H 0.693 0.479 4.373", "H 0.891 3.523 2.433", "H -0.999 3.204 0.994", "H 1.162 3.628 0.055", "H 0.888 -1.690 -2.382", "H -3.880 -0.427 -0.132", "H -2.702 0.218 1.076", "H -2.679 0.832 -0.584", "H -0.263 1.139 -1.415", "H 0.238 2.009 -2.604", "H 0.408 -3.745 -2.210", "H -0.800 -2.809 -1.918", "H 1.742 -0.715 -1.334", "H 0.834 -0.049 -2.488"], "the products' complex": ["O -1.199 0.165 -1.202", "Si 0.169 0.816 -1.855", "Si 1.741 -0.835 -2.409", "Si 0.995 3.443 -0.381", "O 0.870 1.827 -0.739", "O 0.778 -2.264 1.377", "C -0.161 -2.822 0.648", "C -0.079 -4.319 0.587", "O -1.027 -2.176 0.051", "O 0.834 0.279 1.708", "O -2.768 1.828 0.390", "O -1.488 1.231 2.732", "H -1.114 -0.661 -0.654", "H -0.279 1.651 -2.994", "H 2.191 -1.542 -1.183", "H 2.920 -0.203 -3.059", "H 1.148 -1.823 -3.347", "H 0.585 3.635 1.028", "H 0.109 4.214 -1.286", "H 2.402 3.868 -0.562", "H -1.981 1.518 1.922", "H 0.051 -4.736 1.596", "H 0.812 -4.593 -0.002", "H -0.973 -4.736 0.109", "H 0.962 0.802 0.895", "H 0.722 -1.240 1.427", "H -2.251 1.265 -0.231", "H -1.344 2.041 3.243", "H -0.007 0.631 2.105", "H -2.617 2.737 0.087"]}, "run_times": ["search by a learned potential (OrbMol-v2) plus a model of solvation (30 atoms): 924 s on 32 vCPUs (AMD EPYC).", "convergence of saddles, with the descents to their ends, by B3LYP-D4 in C-PCM water, in PySCF, 5 runs (30 atoms): 617 to 2,013 s each on 8 vCPUs (AMD EPYC, Intel Xeon).", "relaxation of the lowest candidates by B3LYP-D4 in C-PCM water, in PySCF, 3 runs (30 atoms): 443 to 761 s each on 8 vCPUs (AMD EPYC).", "vibrations by B3LYP-D4 in C-PCM water, in PySCF, 5 runs (30 atoms): 583 to 828 s each on 32 vCPUs (AMD EPYC, Intel Xeon).", "search by a learned potential (OrbMol-v2) plus a model of solvation, 3 runs (12 to 18 atoms): 17 to 634 s each on 16 vCPUs (AMD EPYC).", "relaxation of the lowest candidates by B3LYP-D4 in C-PCM water, in PySCF, 5 runs (8 to 18 atoms): 30 to 246 s each on 4 vCPUs (AMD EPYC).", "vibrations by B3LYP-D4 in C-PCM water, in PySCF, 4 runs (8 to 13 atoms): 50 to 256 s each on 4 vCPUs (AMD EPYC).", "vibrations by B3LYP-D4 in C-PCM water, in PySCF (18 atoms): 214 s on 16 vCPUs (AMD EPYC).", "search by a learned potential (OrbMol-v2) plus a model of solvation, 2 runs (8 to 9 atoms): 22 to 279 s each on 4 vCPUs (AMD EPYC).", "def2-TZVPD single points in PySCF, in four functionals in SMD water, and in ωB97M-V also in C-PCM and a vacuum, 5 runs (30 atoms): 524 to 818 s each on 8 vCPUs (AMD EPYC, Intel Xeon).", "def2-TZVPD single points in PySCF, in four functionals in SMD water, and in ωB97M-V also in C-PCM and a vacuum, 5 runs (8 to 18 atoms): 44 to 325 s each on 4 vCPUs (AMD EPYC)."]}